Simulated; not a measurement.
{"formula": "Mn(VO)2(PO4)2·4H2O", "space_group": "I4/m", "property": "effective masses", "method": {"name": "r²SCAN+U without spin–orbit coupling or phonons, as the bare bands' conductivity masses, averaged over each edge's carriers at 300 K", "program": "The DFT code and BoltzTraP2 26.3.1"}, "notes": ["A carrier's mass is the harmonic mean over directions.", "The distance to the next band is the least at one k-point, among the states within 0.1 eV of the edge.", "The masses are averaged over magnetic domains.", "The moments are held in their order, which a real crystal may have lost at 300 K. Another order, even of nearly the same energy, can halve or double a heavy mass.", "Values are capped at 50 mₑ. A heavier mass is only rough, and the interpolation's noise can make it far too light.", "These masses can depend strongly on the U, and with the same U two codes differed by a quarter in one of our tests. Real carriers in such a crystal may hop as small polarons, which are left out.", "The remaining notes are on the crystal's structure and ground state.", "In our tests on oxides, the gap in r²SCAN with a U missed measured ones by 0.5 eV on average, and was about as often too wide as too narrow.", "r²SCAN+U can choose the wrong magnetic order, or give one to a crystal that really has none."], "caution": "Some of these results are doubtful; see the notes after them.", "values": {"electron_mass_mₑ": 28, "electron_masses_by_direction_mₑ": {"in the ab plane": 46, "along c": 16}, "electron_density_of_states_mass_mₑ": 15, "effective_density_of_conduction_states_at_300_K_per_cm3": 1.5e+21, "distance_to_the_next_conduction_band_of_its_spin_eV": 0.0, "hole_mass_mₑ": 40, "hole_masses_by_direction_mₑ": {"in the ab plane": 33, "along c": "over 50"}, "hole_density_of_states_mass_mₑ": 17, "effective_density_of_valence_states_at_300_K_per_cm3": 1.8e+21, "distance_to_the_next_valence_band_of_its_spin_eV": 0.0}, "structure": {"cell": {"a": 6.263, "c": 13.539}, "sites": [["Mn", "2a", 0, 0, 0], ["V", "4e", 0, 0, 0.2765], ["H", "16i", 0.1212, 0.3187, 0.4414], ["P", "4d", 0, 0.5, 0.25], ["O", "4e", 0, 0, 0.158], ["O", "8h", 0.1922, 0.7115, 0], ["O", "16i", 0.0124, 0.3029, 0.3177]], "relaxed_in": "r²SCAN+U (U = 1.7 eV on Mn and 1 eV on V)", "starting_structure": "a calculated one from the Materials Project"}, "ground_state": {"method": "r²SCAN+U", "program": "dft", "energy_above_hull_meV_per_atom": 0, "magnetic_order": "antiferromagnetic", "kind_of_order_is_decided_in_this_method": false}, "notes_on_the_results": {"notes": ["Holes: 32.7 mₑ in the ab plane and 72 along c, with a harmonic mean of 39.9. Their density-of-states mass, with all bands and valleys, is 17.0 mₑ. At the edge's own wavevector, the next band of its spin lies 0.07 eV lower. Among the states within 0.1 eV of the edge, that vertical distance falls to zero.", "The magnetic cell is twice as large as the crystal's primitive cell. That folds the bands, so the next band can be the same one, brought from another wavevector.", "The interpolation failed our checks on a uniform k-mesh of 90 points, so these masses are from one of 300, with any finer points near the band edges.", "The remaining notes are on the crystal's structure and ground state.", "The magnetic order is undecided, since the lowest states are too close to rank with confidence.", "The gap depends on the order: in r²SCAN+U and on the same k-points, another state, with a net moment of 7.0 μB per formula unit, has a gap that is 0.24 eV narrower."], "on_the_method": {"known_error": "We have no test on magnets or on bands as narrow as its electrons' and holes', whose masses depend strongly on the functional and the U, and whose real carriers often hop as small polarons."}}, "run_times": {"this_property": ["r²SCAN+U single point with band energies, 10 runs (54 atoms, 72 k-points, spin-polarised): from 58 s (bands at 32 k-points) to 4.8 min (bands at 320 k-points) on 16 vCPUs (Intel Xeon), summing to 28 min.", "BoltzTraP2, band interpolation and Boltzmann transport, 2 runs (54 atoms, 16 bands): 4 s (103 irreducible k-points) and 8 s (605 irreducible k-points) on 4 vCPUs (AMD EPYC).", "Together these used 7.4 vCPU-hours."]}}